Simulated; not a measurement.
{"material": "amorphous Ti₀.₉Y₀.₁O₁.₉₅ on GaN", "family": "amorphous insulators on GaN and silicon carbide", "design": {"channel": "GaN", "host": "Ti", "guest": "Y", "share": 0.1, "nitrogen": 0}, "what": "one cell of amorphous Ti₀.₉Y₀.₁O₁.₉₅", "formula": "Ti32Y4O70", "method": "Quenched from the melt with the learned potential PET-MAD, which also gave the vibrations, and relaxed with its cell in r²SCAN (our DFT code). The gap with vibrations is from one snapshot, so its difference from the gap at rest is noisy. A gap is at Γ. It passes over one filled level for every 20 anions, and up to as many empty ones that are spread over fewer than ten atoms. The number of empty levels that are passed over is 3 in r²SCAN, 2 in HSE06, and in dielectric-dependent PBE0 2 at rest and 2 in the snapshot. So those four gaps may not all end on the same level. With 2 empty levels passed over in each, and the same filled ones, the gaps would be 3.48, 4.68, 5.26 and 4.90 eV. Our DFT code is version 0.2.0, and VASP is version 6.6.1, in our patched build r10. PET-MAD gives forces in two ways, as the gradient of its energy and by a quicker direct prediction, which needn't agree with it. This cell was quenched with the gradient, and the glasses in the method's own check against measurements with the direct forces. The optical permittivity is from r²SCAN in VASP.", "check_against_measurements": {"summary": "Barriers for holes were compared with 18 photoemission values from three groups, mostly of simple oxides on GaN. A change of insulator within one group's values was 0.63 eV off, against 1.03 eV for predicting no change, but among the metal oxides alone it was hardly better than predicting no change. Barriers for electrons failed the same check (1.6 eV off, no better than no change), and oxynitrides, the interface's own dipole and the other properties are unchecked.", "properties": {"barrier for holes": {"bar": "missed, with an error in a change of 0.63 eV, where 0.5 was allowed and predicting no change gives 1.03", "least_change_taken_as_resolved": "0.65 eV"}}, "failed": {"barrier for electrons": "an error in a change of 1.63 eV, against a bar of 0.50 and 1.60 for predicting no change"}}, "known_limit": "Against 12 measured cases on GaN and SiC, ten of this method's conduction edges were within about 0.8 eV, as often high as low. MgO's was about 3 eV too low, and that of an oxide of Al and Ti 1.5 eV too high. So a change in the barrier for electrons between insulators was no better than predicting none.", "caveats": ["By our own rule, a cell is partly crystallised if its cations' strongest Bragg peak is over half a perfect crystal's. Glassy ones have 0.15 to 0.4 of it, and some lie between.", "The hybrid's gaps of these glasses can miss those of real films by about 2 eV either way. Silica's is 9.9 eV against a measured 8.9 (Afanas'ev and Stesmans, 2000), and MgO's barriers on GaN are 2.3 eV for holes and 0.1 for electrons, against a measured 1.2 and 2.8 (Supardan and colleagues, 2019)."], "quench_ps": 14.4, "partly_crystallised": false, "density_g_cm3": 3.51, "optical_permittivity_zz": 4.344, "gap_ev": {"r2scan": 3.529, "hse06": 4.681, "dielectric_dependent_pbe0": 5.257, "dielectric_dependent_pbe0_with_vibrations": 4.904}, "cations": {"Ti": {"anions_around": 5.188, "median_bond_angstrom": 1.891}, "Y": {"anions_around": 7.5, "median_bond_angstrom": 2.357}}, "largest_force_left_ev_angstrom": 0.04, "structure_from_learned_potential": {"lattice_angstrom": [[11.222, 0.0, 0.0], [0.0, 11.222, 0.0], [0.0, 0.0, 11.222]], "sites_fractional": [["O", 0.7851, 0.5447, 0.6341], ["O", 0.9753, 0.4475, 0.7691], ["O", 0.3661, 0.5488, 0.3583], ["O", 0.4405, 0.7459, 0.0178], ["O", 0.1227, 0.2369, 0.2693], ["O", 0.6638, 0.7567, 0.0537], ["Y", 0.3881, 0.9836, 0.4972], ["Y", 0.4314, 0.4355, 0.1952], ["Ti", 0.9416, 0.926, 0.2011], ["O", 0.4596, 0.0936, 0.6498], ["Ti", 0.7358, 0.8986, 0.6187], ["O", 0.5819, 0.4339, 0.0503], ["O", 0.6187, 0.8965, 0.4906], ["Ti", 0.8596, 0.9344, 0.9], ["Ti", 0.4813, 0.091, 0.2143], ["O", 0.819, 0.3296, 0.9018], ["Ti", 0.2042, 0.1932, 0.1362], ["O", 0.5216, 0.2535, 0.2019], ["O", 0.1585, 0.0899, 0.0091], ["O", 0.8475, 0.9017, 0.0705], ["Ti", 0.5369, 0.8057, 0.1425], ["Ti", 0.0306, 0.5472, 0.3571], ["Ti", 0.5638, 0.7587, 0.4002], ["O", 0.9987, 0.1897, 0.5198], ["O", 0.8656, 0.5544, 0.3675], ["O", 0.7959, 0.2928, 0.6671], ["Ti", 0.8374, 0.723, 0.0614], ["O", 0.4213, 0.3689, 0.8179], ["O", 0.2914, 0.3152, 0.0752], ["O", 0.0594, 0.9188, 0.5404], ["Ti", 0.1143, 0.7672, 0.5276], ["O", 0.4267, 0.8081, 0.3066], ["O", 0.6901, 0.6533, 0.4318], ["O", 0.9305, 0.7479, 0.2038], ["Y", 0.6009, 0.7343, 0.8672], ["O", 0.225, 0.108, 0.4707], ["Ti", 0.8334, 0.2101, 0.524], ["O", 0.3771, 0.8827, 0.6682], ["O", 0.6597, 0.7916, 0.6935], ["Ti", 0.3044, 0.4019, 0.9181], ["O", 0.2422, 0.3442, 0.5758], ["O", 0.9629, 0.1833, 0.7956], ["O", 0.3279, 0.3287, 0.3648], ["Ti", 0.7262, 0.4467, 0.0159], ["Ti", 0.8379, 0.6419, 0.5189], ["Ti", 0.0073, 0.3113, 0.8691], ["Ti", 0.8833, 0.1963, 0.0753], ["O", 0.809, 0.1008, 0.9587], ["O", 0.777, 0.5667, 0.1268], ["O", 0.1748, 0.2938, 0.8536], ["Ti", 0.356, 0.7176, 0.639], ["O", 0.7936, 0.0064, 0.7536], ["Ti", 0.2992, 0.6947, 0.3297], ["Ti", 0.1009, 0.0711, 0.5679], ["O", 0.0981, 0.8821, 0.1403], ["O", 0.2515, 0.6814, 0.1805], ["O", 0.4905, 0.3403, 0.5851], ["O", 0.0206, 0.9256, 0.8899], ["O", 0.0898, 0.4185, 0.4297], ["O", 0.9752, 0.6597, 0.0071], ["O", 0.7596, 0.0679, 0.5197], ["O", 0.378, 0.1515, 0.8451], ["Ti", 0.8102, 0.4451, 0.7555], ["Ti", 0.0829, 0.6912, 0.1305], ["O", 0.951, 0.0914, 0.1679], ["O", 0.6528, 0.8572, 0.2763], ["O", 0.6244, 0.2092, 0.7933], ["O", 0.1239, 0.6909, 0.3699], ["O", 0.8493, 0.8, 0.5547], ["O", 0.7801, 0.3148, 0.1372], ["Ti", 0.3238, 0.6591, 0.9402], ["Y", 0.1447, 0.5074, 0.6638], ["O", 0.5695, 0.6493, 0.2426], ["O", 0.0624, 0.5424, 0.2005], ["O", 0.4766, 0.7133, 0.5279], ["O", 0.1725, 0.0804, 0.7102], ["O", 0.3645, 0.5224, 0.0219], ["O", 0.2793, 0.9528, 0.8824], ["Ti", 0.7027, 0.9869, 0.3591], ["O", 0.3243, 0.5533, 0.5942], ["O", 0.5098, 0.0538, 0.3661], ["Ti", 0.483, 0.2453, 0.7213], ["O", 0.4106, 0.6806, 0.7957], ["Ti", 0.3704, 0.4202, 0.509], ["O", 0.0076, 0.6194, 0.5407], ["O", 0.2707, 0.804, 0.4794], ["O", 0.6922, 0.1085, 0.2444], ["O", 0.8624, 0.9496, 0.3389], ["O", 0.7223, 0.5336, 0.8685], ["Ti", 0.7025, 0.5654, 0.2841], ["Ti", 0.6801, 0.2725, 0.2603], ["Ti", 0.2213, 0.1255, 0.8554], ["Ti", 0.1523, 0.9083, 0.98], ["O", 0.2254, 0.5266, 0.848], ["Ti", 0.7807, 0.1718, 0.8062], ["O", 0.8088, 0.7861, 0.8873], ["O", 0.0126, 0.2828, 0.0325], ["O", 0.5121, 0.9648, 0.1173], ["O", 0.7766, 0.2813, 0.3964], ["O", 0.6202, 0.4305, 0.3027], ["O", 0.3181, 0.102, 0.2013], ["Ti", 0.1831, 0.2769, 0.4132], ["O", 0.1852, 0.7446, 0.9744], ["Ti", 0.4238, 0.9852, 0.7886], ["O", 0.5461, 0.9253, 0.8555], ["O", 0.1795, 0.7111, 0.6664]]}, "structure_after_r2scan": {"lattice_angstrom": [[11.294, 0.089, -0.136], [0.089, 11.251, -0.367], [-0.136, -0.367, 11.212]], "sites_fractional": [["O", 0.8004, 0.5458, 0.6344], ["O", 0.9834, 0.4426, 0.7669], ["O", 0.3453, 0.5668, 0.3139], ["O", 0.4411, 0.7439, 0.0155], ["O", 0.1287, 0.2552, 0.2717], ["O", 0.6641, 0.7525, 0.0536], ["Y", 0.3921, 0.9796, 0.5018], ["Y", 0.4439, 0.4464, 0.1861], ["Ti", 0.9362, 0.9398, 0.2004], ["O", 0.4702, 0.0738, 0.6663], ["Ti", 0.7194, 0.8963, 0.622], ["O", 0.5872, 0.4309, 0.0429], ["O", 0.6039, 0.8981, 0.4912], ["Ti", 0.8566, 0.9312, 0.8991], ["Ti", 0.4802, 0.0973, 0.2203], ["O", 0.8334, 0.334, 0.902], ["Ti", 0.2056, 0.2081, 0.1332], ["O", 0.5213, 0.2582, 0.2058], ["O", 0.1572, 0.0937, 0.009], ["O", 0.8402, 0.9101, 0.0688], ["Ti", 0.5338, 0.8084, 0.1427], ["Ti", 0.0312, 0.5423, 0.3643], ["Ti", 0.5597, 0.7538, 0.3925], ["O", 0.994, 0.1899, 0.5217], ["O", 0.8681, 0.5498, 0.3698], ["O", 0.7921, 0.2917, 0.671], ["Ti", 0.8314, 0.7308, 0.0599], ["O", 0.4224, 0.3622, 0.8266], ["O", 0.295, 0.3244, 0.0776], ["O", 0.0534, 0.922, 0.5374], ["Ti", 0.1204, 0.7762, 0.512], ["O", 0.4267, 0.8074, 0.2908], ["O", 0.6927, 0.6572, 0.4281], ["O", 0.9152, 0.7608, 0.2087], ["Y", 0.6038, 0.727, 0.8646], ["O", 0.2196, 0.1074, 0.4677], ["Ti", 0.829, 0.2071, 0.5248], ["O", 0.3784, 0.8701, 0.6648], ["O", 0.6519, 0.7849, 0.6894], ["Ti", 0.3028, 0.4032, 0.9192], ["O", 0.2368, 0.3268, 0.6029], ["O", 0.9686, 0.1828, 0.7875], ["O", 0.332, 0.3285, 0.3967], ["Ti", 0.7309, 0.4447, 0.0114], ["Ti", 0.838, 0.6461, 0.5213], ["Ti", 0.0144, 0.3125, 0.8681], ["Ti", 0.8985, 0.2063, 0.0781], ["O", 0.8267, 0.1063, 0.9586], ["O", 0.7825, 0.5664, 0.1237], ["O", 0.1786, 0.289, 0.8614], ["Ti", 0.3658, 0.7045, 0.6374], ["O", 0.7888, 0.0018, 0.7573], ["Ti", 0.2893, 0.7095, 0.305], ["Ti", 0.1005, 0.0742, 0.5662], ["O", 0.0864, 0.8897, 0.1342], ["O", 0.2264, 0.6982, 0.1545], ["O", 0.5031, 0.3033, 0.6098], ["O", 0.0143, 0.9241, 0.8858], ["O", 0.0988, 0.4264, 0.4524], ["O", 0.9762, 0.6624, 0.0142], ["O", 0.7504, 0.0698, 0.526], ["O", 0.3844, 0.1436, 0.857], ["Ti", 0.8179, 0.4459, 0.7526], ["Ti", 0.0628, 0.6826, 0.1526], ["O", 0.951, 0.104, 0.1784], ["O", 0.6504, 0.8542, 0.2801], ["O", 0.6368, 0.2068, 0.8185], ["O", 0.1117, 0.6942, 0.3524], ["O", 0.8388, 0.807, 0.5557], ["O", 0.7797, 0.3112, 0.1359], ["Ti", 0.3224, 0.6588, 0.932], ["Y", 0.1427, 0.5122, 0.6533], ["O", 0.5716, 0.6438, 0.2363], ["O", 0.0489, 0.5303, 0.2051], ["O", 0.4657, 0.7071, 0.5072], ["O", 0.1821, 0.0779, 0.7058], ["O", 0.3619, 0.5274, 0.0222], ["O", 0.2771, 0.9554, 0.8815], ["Ti", 0.6946, 0.9908, 0.3638], ["O", 0.3366, 0.5354, 0.5919], ["O", 0.5002, 0.06, 0.3717], ["Ti", 0.4927, 0.2259, 0.7481], ["O", 0.418, 0.6713, 0.7907], ["Ti", 0.3736, 0.3813, 0.5524], ["O", 0.0088, 0.6349, 0.5336], ["O", 0.2605, 0.8237, 0.4528], ["O", 0.6776, 0.1052, 0.2492], ["O", 0.8542, 0.966, 0.3372], ["O", 0.725, 0.5305, 0.8677], ["Ti", 0.7091, 0.5654, 0.2781], ["Ti", 0.6815, 0.2707, 0.2579], ["Ti", 0.2267, 0.1185, 0.8588], ["Ti", 0.1462, 0.9076, 0.9802], ["O", 0.2302, 0.5251, 0.8391], ["Ti", 0.7922, 0.171, 0.8093], ["O", 0.8075, 0.7806, 0.8869], ["O", 0.0244, 0.2893, 0.0357], ["O", 0.5085, 0.9643, 0.1217], ["O", 0.7742, 0.2792, 0.3997], ["O", 0.6301, 0.4336, 0.2997], ["O", 0.3191, 0.1173, 0.1969], ["Ti", 0.184, 0.276, 0.4222], ["O", 0.1938, 0.7572, 0.9373], ["Ti", 0.4229, 0.9726, 0.7956], ["O", 0.5448, 0.916, 0.8658], ["O", 0.1971, 0.7089, 0.6419]]}, "run_times": ["r²SCAN and HSE06 on the channel's crystal in our DFT code (4 atoms): 11 s on 16 vCPUs (Intel Xeon).", "melt and quench of the insulator on the channel with PET-MAD, 10 runs (286 atoms): 1,001 to 1,907 s each on 16 vCPUs (AMD EPYC).", "r²SCAN relaxation of the stack in our DFT code, 10 runs (376 atoms): 337 to 769 s each on 16 vCPUs (AMD EPYC, Intel Xeon).", "melt, quench and vibrations of the glass with PET-MAD, on its energy's gradient, 6 runs (106 atoms): 2,043 to 2,252 s each on 4 vCPUs (Intel Xeon).", "r²SCAN relaxation of the glass in our DFT code, 6 runs (106 atoms): 168 to 491 s each on 16 vCPUs (AMD EPYC, Intel Xeon).", "levels of the glass in our DFT code, once with HSE06 and twice with dielectric-dependent PBE0, 6 runs (106 atoms): 276 to 435 s each on 16 vCPUs (AMD EPYC)."]}